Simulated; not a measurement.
{"subject": "A step of wet etching: the Ge–Si bond of Ge(SiH₃)₂(OH)–SiH₃, attacked in water by peracetic acid with HF, as an oxidant, with 3 further water molecules", "context": "The cluster is a free molecule that stands for one site of SiGe, with no lattice to hold it. The etchant is met in mixtures of HF, H₂O₂ and acetic acid. Clusters and etchants are crossed systematically, so this needn't be a workable etch, and one step's rate isn't a film's etch rate.", "cluster_smiles": "[OH][Ge:1]([SiH3])([SiH3])[SiH3:2]", "etchant_smiles": "[OH:3][O:4]C(C)=O.F", "numbered_atoms": "1 is the centre, 2 leaves it, and 3 or an atom like it attacks, and parts from 4. Protons on N, O, S and halogens are free to move, so the names are of the starting forms.", "total_charge": 0, "method": {"search": "A learned potential (OrbMol-v2), with a correction for the solvent that we fitted to DFT, searched at random for the complexes, intermediates and saddles, with protons passing directly or by way of the other molecules. It kept only paths on which the named etchant breaks the named bond, though a water may bind the centre too, and which leave the cluster's other bonds whole. So an attack by another of the molecules, on another bond or on a capping group may be faster. Most of that search ran on a quicker network that we taught to copy the potential, which then refined the lowest. All structures are closed shells, so no path by way of radicals, or of the solid's own electrons and holes, was searched.", "structures_and_vibrations": "B3LYP-D4 in PySCF, in a C-PCM continuum of water with SMD's radii (but at least 2 Å for metals), then converged the lowest candidates, followed each saddle downhill to both its ends by relaxations in short steps, and gave the vibrations, by differences of its forces. Its basis is def2-SVP on H to F, and def2-TZVP on heavier atoms without the main groups' f functions, with diffuse functions on N, chalcogens and halogens. Every structure, vibration and energy here is from DFT or beyond. ", "energies": "Final energies are single points by PySCF, in the def2-TZVPD basis with density fitting, in SMD's continuum of water at 25 °C, with SMD18's radii for Br and I and at least 2 Å for each metal. Elements past Kr have def2's scalar-relativistic core potentials, and there is no other relativity, no spin–orbit coupling and no counterpoise correction. The second continuum is C-PCM, with 1.2 times the van der Waals radii (1.32 Å for H, and at least 2.4 Å for metals) and no surface tensions. The values in a vacuum are on the same structures. There most ions with two or more negative charges don't bind their last electrons, which only the basis holds in. CCSD(T) is a composite estimate of its basis limit in a vacuum, with ωB97M-V's solvation energy added: Hartree–Fock in quadruple zeta, MP2's correlation extrapolated from triple and quadruple zeta (both by PySCF), and Psi4's DLPNO-CCSD(T) less its local MP2 in triple zeta, with its normal cut-offs, but for a tight one on pairs and looser ones on triples. The bases are jun-cc-pV(n+d)Z for H, B to F and Al to Cl, cc-pwCVnZ for the d block, and aug-cc-pwCVnZ less its highest diffuse shell for the heavier p block, with core potentials from Cu on. The d block's outer cores and the heavier p block's d shells are correlated, and other cores are frozen. On 14 small reactions of ours, the local approximation was 0.014 eV (0.6% of their mean size) from canonical CCSD(T) on average, and at most 0.04 eV (3%), and bound every complex a little too weakly.", "charges_and_bond_orders": "Charges, Wiberg's bond orders (both in intrinsic atomic orbitals) and frontier levels are ωB97M-V's in SMD. Atoms are numbered by their lines in that point's own structure, and angles are in degrees.", "free_energies": "A free energy adds to each method's energy the zero-point and thermal terms of a rigid rotor and harmonic oscillator, with Grimme's free-rotor entropy for soft modes, at 1 mol/L. Each state is the lowest arrangement that was found for it, with no symmetry number or entropy of conformers, so values are for one bond. Changes of conformer and of hydrogen bonds, the moves of protons away from an intermediate's centre or within the reactants' and products' complexes, and a metal's uptake of water are all taken to be fast.", "barriers_and_rates": "The barrier is the largest rise in free energy along the path, from the separate reactants, their complex, or any intermediate that is reached before that rise's top. B3LYP-D4, with estimated thermal terms, judges which minima off the path are so reached. But where such a minimum seemed deep enough to raise the barrier, and its way in lay within about 30 kJ/mol of that top, ωB97M-V at 25 °C settles it for all methods. Every method's barrier is along the path that is lowest by ωB97M-V, which needn't be its own lowest. Rates are Eyring's, with no tunnelling or recrossing. The continuum is that of pure water at 25 °C at every temperature, which is a rough stand-in for a hot or concentrated bath, and its own entropy is counted in the energy. Bringing molecules together costs a gas's entropy here, so a barrier from the separate reactants probably grows too fast with temperature, by roughly 15 kJ/mol in 100 K, and these rates give no reliable activation energy."}, "known_errors": "These calculations missed their check against measurements, in every method. On 31 measured rates of molecules in water, ωB97M-V's barriers are 13 kJ/mol (17%) off on average, which is over a hundredfold in rate. It orders 49 of 53 clearly different pairs of molecules' rates rightly, but its differences are about as far off as the measured ones are large. Against 19 etch rates of Si, Ge and their compounds, each taken as one site's barrier, it's 27 kJ/mol (30%) off, and orders only 16 of 21 clear pairs rightly, so it doesn't predict selectivities. Its 22 activation energies are 30 kJ/mol (51%) too low on average. No molecule tested an oxidation, fluoride's attack on Si, or any bond of Si or Ge but Si–O, and nothing tested HfO₂, ZrO₂, a low-k film or any III–V compound but AlN. For bonds of Ge, ωB97M-V rightly makes SiGe slower than Si in TMAH, but with a barrier 40 kJ/mol (46%) too high. That of Ge in H₂O₂ is 57 (83%) too high, which wrongly makes it slower than Si there, though it really etches far faster. In our oxidations by peroxides, ωB97M-V is on average 14 kJ/mol (about 12% of the barrier) above CCSD(T) at 100 highest saddles whose O–O is over 1.7 Å, by up to 49, but on average level with it at 292 shorter ones. So a barrier with a long O–O is probably too high, and its choice between two mechanisms with unlike O–O lengths is unreliable. The products' complex is the lowest oxidised form that was found, which may lie further steps beyond the last saddle. In our own tests, three new searches in place of the one, with an earlier and less thorough way of following them up, moved 102 barriers by 4 kJ/mol (6%) on average, 13 of them by over 10, and by at most 26. Converging and vibrating the structures again in a triple-zeta basis on every atom moved 21 smaller cases' barriers by 1.2 kJ/mol (1.4%) on average, and by at most 4. The forces leave out the grid's response. Adding it, on a finer grid, moved 34 structures' free energies by 0.3 kJ/mol on average (0.4% of a typical barrier), and by at most 3.", "separate_reactants": {"about": "The zero of every level is the cluster alone at 1 mol/L, and the etchant together with its waters at 1 mol/L, each in the continuum. That leaves out the coming together of C₂H₄O₃ and HF from a dilute bath, whose free energy is +7 kJ/mol by ωB97M-V at 1 mol/L, from three waters round each.", "cluster": {"centre": "Ge2", "centre's_charge": 0.33, "centre's_neighbours": [{"atoms": "Ge2–Si5", "group": "SiH₃, which leaves", "length_ang": 2.404, "bond_order": 0.96, "charge": 0.42}, {"atoms": "Ge2–O1", "group": "OH", "length_ang": 1.852, "bond_order": 0.73, "charge": -0.89, "hydrogen_bonds_accepted": 0, "angle_from_the_leaving_atom": 107}, {"atoms": "Ge2–Si3", "group": "SiH₃", "length_ang": 2.396, "bond_order": 0.97, "charge": 0.44, "angle_from_the_leaving_atom": 113}, {"atoms": "Ge2–Si4", "group": "SiH₃", "length_ang": 2.404, "bond_order": 0.96, "charge": 0.42, "angle_from_the_leaving_atom": 113}], "highest_filled_eV": -9.252, "lowest_empty_eV": 0.746}, "etchant_with_its_waters": {"molecules": "C₂H₄O₃ + HF + 3 H₂O", "highest_filled_eV": -11.069}}, "mechanism": "oxidation in one step", "lowest_path_found": [{"point": "the reactants' complex", "molecules": "GeSi₃H₁₁O⁺ + C₂H₄O₃ + F⁻ + 3 H₂O", "free_energy_at_25_C_kJ_per_mol": {"ωB97M-V": 16.4, "PBE0-D3(BJ)": 16.9, "r²SCAN-D4": 13.0, "LC-ωPBE-D3(BJ)": 17.5, "ωB97M-V in C-PCM": 19.8}, "energy_without_thermal_terms_by_ωB97M-V_kJ_per_mol": -42.9, "centre": "Ge2", "centre's_charge": 0.28, "centre's_neighbours": [{"atoms": "Ge2–Si5", "group": "SiH₃, which leaves", "length_ang": 2.407, "bond_order": 0.97, "charge": 0.46}, {"atoms": "Ge2–O1", "group": "OH₂", "length_ang": 1.909, "bond_order": 0.62, "charge": -0.71, "hydrogen_bonds_accepted": 0, "angle_from_the_leaving_atom": 105}, {"atoms": "Ge2–Si3", "group": "SiH₃", "length_ang": 2.4, "bond_order": 0.97, "charge": 0.46, "angle_from_the_leaving_atom": 114}, {"atoms": "Ge2–Si4", "group": "SiH₃", "length_ang": 2.403, "bond_order": 0.97, "charge": 0.45, "angle_from_the_leaving_atom": 115}]}, {"point": "saddle 1", "what": "Between the two ends of its descents, Ge2–O6 forms, Si5–O6 forms, Ge2–Si5 breaks, O6–O7 breaks and H25 moves from O1 to O10.", "unstable_mode_per_cm": "287i", "that_mode_mostly_changes": ["O6–O7", "Ge2–O6", "Si5–O6"], "free_energy_at_25_C_kJ_per_mol": {"ωB97M-V": 71.9, "PBE0-D3(BJ)": 63.8, "r²SCAN-D4": 46.9, "LC-ωPBE-D3(BJ)": 88.0, "ωB97M-V in C-PCM": 72.5}, "energy_without_thermal_terms_by_ωB97M-V_kJ_per_mol": 12.6, "centre": "Ge2", "centre's_charge": 0.23, "centre's_neighbours": [{"atoms": "Ge2–Si5", "group": "SiH₃(O), which leaves", "length_ang": 2.504, "bond_order": 0.72, "charge": 0.69}, {"atoms": "Ge2–O1", "group": "OH₂", "length_ang": 1.975, "bond_order": 0.53, "charge": -0.67, "hydrogen_bonds_accepted": 0, "angle_from_the_leaving_atom": 109}, {"atoms": "Ge2–Si3", "group": "SiH₃", "length_ang": 2.411, "bond_order": 0.96, "charge": 0.43, "angle_from_the_leaving_atom": 109}, {"atoms": "Ge2–Si4", "group": "SiH₃", "length_ang": 2.409, "bond_order": 0.97, "charge": 0.43, "angle_from_the_leaving_atom": 124}, {"atoms": "Ge2–O6", "group": "O(O)(Si)", "length_ang": 2.552, "bond_order": 0.15, "charge": -0.54, "hydrogen_bonds_accepted": 1, "angle_from_the_leaving_atom": 43}], "other_changing_bonds": [{"atoms": "Si5–O6", "length_ang": 1.849, "bond_order": 0.41}, {"atoms": "O6–O7", "length_ang": 1.537, "bond_order": 0.83}]}, {"point": "the products' complex", "molecules": "GeSi₃H₁₀O₂ + C₂H₄O₂ + HF + 3 H₂O", "free_energy_at_25_C_kJ_per_mol": {"ωB97M-V": -431.6, "PBE0-D3(BJ)": -414.0, "r²SCAN-D4": -419.6, "LC-ωPBE-D3(BJ)": -427.9, "ωB97M-V in C-PCM": -430.5}, "energy_without_thermal_terms_by_ωB97M-V_kJ_per_mol": -499.9, "centre": "Ge2", "centre's_charge": 0.82, "centre's_neighbours": [{"atoms": "Ge2–Si5", "group": "SiH₃(O), which leaves", "length_ang": 3.202, "bond_order": 0, "charge": 1.0}, {"atoms": "Ge2–O1", "group": "OH", "length_ang": 1.82, "bond_order": 0.76, "charge": -0.82, "hydrogen_bonds_accepted": 1}, {"atoms": "Ge2–Si3", "group": "SiH₃", "length_ang": 2.41, "bond_order": 0.94, "charge": 0.43}, {"atoms": "Ge2–Si4", "group": "SiH₃", "length_ang": 2.411, "bond_order": 0.94, "charge": 0.45}, {"atoms": "Ge2–O6", "group": "O(Si)", "length_ang": 1.843, "bond_order": 0.67, "charge": -0.96, "hydrogen_bonds_accepted": 1}]}], "barrier": {"at_25_C_kJ_per_mol": {"ωB97M-V": 76.3, "PBE0-D3(BJ)": 63.8, "r²SCAN-D4": 46.9, "LC-ωPBE-D3(BJ)": 88.0, "ωB97M-V in C-PCM": 72.9}, "range_over_the_methods_kJ_per_mol": 41.1, "that_range_as_percent_of_ωB97M-V's_barrier": 54, "by_ωB97M-V_it_runs": "from intermediate 1, a side well that is reached more easily than that top, to saddle 1", "its_parts_by_ωB97M-V_kJ_per_mol": {"energy_in_a_vacuum": 58.7, "the_continuum": 18.3, "zero_point_energy": -6.7, "thermal_enthalpy": -6.7, "minus_T_times_entropy": 12.7}, "the_same_rise_by_the_structures'_B3LYP-D4_kJ_per_mol": 56.5}, "rates": [{"celsius": 25, "barrier_by_ωB97M-V_kJ_per_mol": 76.3, "log10_of_the_rate_per_second_with_1_mol_per_L_of_etchant_with_its_parts_together": {"ωB97M-V": -0.6, "PBE0-D3(BJ)": 1.6, "r²SCAN-D4": 4.6, "LC-ωPBE-D3(BJ)": -2.6, "ωB97M-V in C-PCM": 0.0}}, {"celsius": 80, "barrier_by_ωB97M-V_kJ_per_mol": 82.9, "log10_of_the_rate_per_second_with_1_mol_per_L_of_etchant_with_its_parts_together": {"ωB97M-V": 0.6, "PBE0-D3(BJ)": 1.8, "r²SCAN-D4": 4.3, "LC-ωPBE-D3(BJ)": -1.8, "ωB97M-V in C-PCM": 0.5}}], "other_minima": [{"point": "intermediate 1", "what": "an adduct", "molecules": "GeSi₃H₁₁OF + C₂H₄O₃ + 3 H₂O", "free_energy_at_25_C_kJ_per_mol": {"ωB97M-V": -4.4, "PBE0-D3(BJ)": 9.2, "r²SCAN-D4": 8.5, "LC-ωPBE-D3(BJ)": 0.6, "ωB97M-V in C-PCM": -0.4}, "energy_without_thermal_terms_by_ωB97M-V_kJ_per_mol": -64.4, "centre": "Ge2", "centre's_charge": 0.33, "centre's_neighbours": [{"atoms": "Ge2–Si5", "group": "SiH₃, which leaves", "length_ang": 2.392, "bond_order": 0.97, "charge": 0.44}, {"atoms": "Ge2–O1", "group": "OH₂", "length_ang": 2.439, "bond_order": 0.2, "charge": -0.77, "hydrogen_bonds_accepted": 0, "angle_from_the_leaving_atom": 84}, {"atoms": "Ge2–Si3", "group": "SiH₃", "length_ang": 2.395, "bond_order": 0.97, "charge": 0.46, "angle_from_the_leaving_atom": 124}, {"atoms": "Ge2–Si4", "group": "SiH₃", "length_ang": 2.399, "bond_order": 0.97, "charge": 0.46, "angle_from_the_leaving_atom": 117}, {"atoms": "Ge2–F11", "group": "F", "length_ang": 1.948, "bond_order": 0.42, "charge": -0.61, "hydrogen_bonds_accepted": 1, "angle_from_the_leaving_atom": 96}], "imaginary_modes_counted_as_real_per_cm": ["76i"]}], "ways_into_side_wells": [{"from": "the reactants' complex", "to": "intermediate 1", "point": "held point 1", "what": "No lower saddle was found for this part, in which Ge2–F11 forms. In its place this is the structure relaxed with Ge2–F11 held apart, from which DFT falls to the bonded side when it's let go.", "force_left_on_that_bond_eV_per_ang": 0.08, "free_energy_at_25_C_kJ_per_mol": {"ωB97M-V": 47.8, "PBE0-D3(BJ)": 47.5, "r²SCAN-D4": 45.0, "LC-ωPBE-D3(BJ)": 44.7, "ωB97M-V in C-PCM": 57.1}, "energy_without_thermal_terms_by_ωB97M-V_kJ_per_mol": -0.5, "centre": "Ge2", "centre's_charge": 0.27, "centre's_neighbours": [{"atoms": "Ge2–Si5", "group": "SiH₃, which leaves", "length_ang": 2.4, "bond_order": 0.96, "charge": 0.47}, {"atoms": "Ge2–O1", "group": "OH₂", "length_ang": 1.943, "bond_order": 0.58, "charge": -0.69, "hydrogen_bonds_accepted": 0, "angle_from_the_leaving_atom": 104}, {"atoms": "Ge2–Si3", "group": "SiH₃", "length_ang": 2.397, "bond_order": 0.97, "charge": 0.47, "angle_from_the_leaving_atom": 121}, {"atoms": "Ge2–Si4", "group": "SiH₃", "length_ang": 2.404, "bond_order": 0.97, "charge": 0.46, "angle_from_the_leaving_atom": 113}, {"atoms": "Ge2–F11", "group": "F", "length_ang": 3.367, "bond_order": 0, "charge": -0.66, "hydrogen_bonds_accepted": 1, "angle_from_the_leaving_atom": 63}]}], "net_reaction": {"about": "That bond's reaction with the neutral reagent, between separate molecules in the continuum with no explicit water, each at 1 mol/L but for water, which is pure. The path's own products may differ from these, as by taking up water. Against eight measured equilibria, ωB97M-V's net reactions are 28 kJ/mol (109%) too favourable for the four in which HF replaces a borate's OH, and 6 (47%) off on average for the rest.", "smiles": "CC(=O)OO + [OH][Ge]([SiH3])([SiH3])[SiH3] >> CC(=O)O + [OH][Ge]([SiH3])([SiH3])[O][SiH3]", "free_energy_at_25_C_kJ_per_mol": {"ωB97M-V": -444.1, "PBE0-D3(BJ)": -418.7, "r²SCAN-D4": -424.5, "LC-ωPBE-D3(BJ)": -437.4, "CCSD(T)": -447.5, "ωB97M-V in C-PCM": -442.3}, "energy_without_thermal_terms_by_ωB97M-V_kJ_per_mol": -450.5}, "other_saddles_or_held_points": {"about": "These are the structures' own B3LYP-D4 energies, with no thermal terms, above the reactants' complex. None is on the paths above.", "list": [{"between": ["the products' complex", "an intermediate with the bond whole"], "is_a_saddle": true, "energy_kJ_per_mol": 56.1, "changing_bonds_ang": ["Ge–Si 2.49", "Ge–O 2.75", "Si–O 1.79", "O–O 1.57"]}]}, "starts_in_the_search": 6853, "series": ["Ge–SiH₃, with OH or SiH₃ on the centre, in which what changes is the number of SiH₃ groups on the centre", "Ge(OH)–SiH₃, with SiH₃ or GeH₃ on the centre, in which what changes is the number of GeH₃ groups on the centre", "M(OH) with three M′H₃ groups, one of which leaves, in which what changes is the elements M and M′", "Ge(SiH₃)₂(OH)–SiH₃ with each etchant"], "structures_ang": {"the separate cluster": ["O 1.787 0.954 -0.810", "Ge 0.280 0.121 -0.129", "Si 0.754 -2.191 -0.544", "Si 0.159 0.656 2.212", "Si -1.613 0.937 -1.366", "H 1.730 1.917 -0.717", "H 2.006 -2.586 0.151", "H -0.370 -3.017 -0.034", "H 0.911 -2.425 -2.002", "H 1.381 0.179 2.909", "H 0.044 2.127 2.390", "H -1.032 0.000 2.812", "H -1.741 2.407 -1.185", "H -2.851 0.278 -0.875", "H -1.443 0.642 -2.812"], "the reactants' complex": ["O 0.024 1.385 -0.376", "Ge -1.612 1.874 0.476", "Si -1.606 4.243 0.086", "Si -3.351 0.699 -0.696", "Si -1.331 1.245 2.782", "O -0.629 -1.331 0.898", "O 0.507 -2.061 1.367", "C 1.660 -1.374 1.291", "C 2.805 -2.179 1.816", "O 1.746 -0.246 0.838", "F 0.049 0.483 -2.555", "O -0.628 -1.951 -1.609", "O 2.592 -0.389 -2.068", "O 1.895 -3.047 -1.832", "H -0.002 0.994 -1.428", "H -2.853 4.824 0.643", "H -1.539 4.510 -1.373", "H -0.429 4.851 0.756", "H -4.643 1.249 -0.211", "H -3.227 0.932 -2.156", "H -3.287 -0.753 -0.406", "H -2.161 0.061 3.103", "H -1.774 2.390 3.619", "H 0.100 0.968 3.048", "H 0.573 0.728 0.137", "H 3.332 -1.581 2.573", "H 3.499 -2.362 0.980", "H 2.477 -3.134 2.243", "H -0.654 -1.589 -0.097", "H 0.212 -2.457 -1.728", "H -0.447 -1.085 -2.046", "H 1.710 -0.045 -2.337", "H 2.638 -0.181 -1.119", "H 2.100 -3.532 -2.646", "H 2.255 -2.137 -1.974"], "saddle 1": ["O 0.749 0.929 -0.876", "Ge -0.839 1.715 -0.005", "Si -0.413 4.007 -0.623", "Si -2.673 0.846 -1.302", "Si -0.624 1.466 2.477", "O 0.117 0.002 1.626", "O 1.084 -0.907 2.403", "C 2.030 -1.351 1.596", "C 2.995 -2.268 2.290", "O 2.103 -1.066 0.401", "F -0.404 -2.240 -3.175", "O 0.307 -2.860 -0.985", "O 0.533 0.277 -3.352", "O -1.417 -2.195 0.937", "H 0.673 0.666 -1.862", "H -1.619 4.832 -0.354", "H -0.083 4.091 -2.070", "H 0.727 4.548 0.163", "H -3.927 1.367 -0.699", "H -2.592 1.294 -2.717", "H -2.689 -0.638 -1.263", "H -1.373 0.632 3.464", "H -1.493 2.724 2.592", "H 0.656 2.003 3.016", "H 1.146 0.177 -0.354", "H 2.874 -3.274 1.858", "H 2.823 -2.308 3.372", "H 4.019 -1.926 2.076", "H 1.066 -2.305 -0.719", "H -0.395 -2.653 -0.300", "H -0.100 -2.508 -2.206", "H 0.136 -0.625 -3.382", "H -0.097 0.854 -3.813", "H -1.006 -1.335 1.190", "H -2.296 -1.970 0.595"], "the products' complex": ["O 0.295 0.861 -1.158", "Ge -0.993 1.395 0.012", "Si -0.006 3.231 1.221", "Si -3.143 1.595 -1.060", "Si -0.519 -0.326 2.670", "O -1.146 -0.032 1.168", "O 2.133 -1.410 0.670", "C 2.896 -0.447 0.611", "C 4.166 -0.351 1.404", "O 2.659 0.608 -0.144", "F -2.965 -1.688 -2.223", "O -1.874 -2.290 -0.193", "O -0.510 -0.882 -3.077", "O 0.572 -2.695 -1.213", "H -0.019 0.247 -1.872", "H 1.446 2.999 1.402", "H -0.680 3.333 2.538", "H -0.235 4.469 0.437", "H -4.060 0.580 -0.494", "H -3.651 2.957 -0.760", "H -2.990 1.430 -2.524", "H -0.203 -1.769 2.776", "H -1.513 0.034 3.713", "H 0.705 0.487 2.881", "H 1.738 0.588 -0.576", "H 4.993 -0.017 0.759", "H 4.406 -1.314 1.869", "H 4.031 0.412 2.189", "H -1.710 -1.471 0.337", "H -0.961 -2.545 -0.514", "H -2.517 -1.950 -1.302", "H -0.403 -0.651 -4.012", "H -1.454 -1.123 -2.956", "H 0.385 -2.107 -1.974", "H 1.128 -2.159 -0.604"], "intermediate 1": ["O -1.650 0.787 1.744", "Ge 0.279 1.465 0.413", "Si -1.397 1.784 -1.267", "Si 0.441 3.223 2.038", "Si 1.157 -0.670 1.039", "O 2.147 1.113 -3.035", "O 2.577 -0.238 -2.848", "C 1.566 -1.092 -2.569", "C 2.056 -2.505 -2.532", "O 0.424 -0.721 -2.384", "F 1.810 2.024 -0.654", "O -2.855 -1.423 0.727", "O -1.607 -2.422 -1.508", "O -1.001 0.209 4.355", "H -2.097 -0.018 1.374", "H -2.325 2.841 -0.787", "H -2.178 0.551 -1.513", "H -0.770 2.246 -2.529", "H 1.609 4.089 1.737", "H 0.605 2.653 3.400", "H -0.793 4.051 2.014", "H 0.170 -1.750 0.806", "H 1.500 -0.639 2.484", "H 2.390 -0.956 0.264", "H -1.437 0.563 2.683", "H 3.150 -2.560 -2.483", "H 1.601 -3.015 -1.672", "H 1.707 -3.002 -3.452", "H 2.045 1.459 -2.095", "H -3.761 -1.229 0.445", "H -2.402 -1.769 -0.083", "H -1.193 -3.272 -1.295", "H -0.868 -1.853 -1.819", "H -0.242 0.772 4.578", "H -0.657 -0.696 4.424"], "held point 1": ["O -1.738 -0.112 2.317", "Ge -0.812 1.356 1.444", "Si -2.188 1.634 -0.499", "Si -1.110 3.079 3.092", "Si 1.458 0.598 1.261", "O 0.506 -0.046 -2.623", "O 1.857 -0.376 -2.979", "C 1.944 -1.336 -3.911", "C 3.379 -1.643 -4.231", "O 0.978 -1.879 -4.414", "F 0.785 1.972 -1.456", "O -2.173 -2.039 0.734", "O -0.263 -2.175 -1.126", "O -0.567 -0.899 4.495", "H -1.913 -0.924 1.695", "H -3.595 1.470 -0.045", "H -1.896 0.623 -1.538", "H -2.009 3.009 -1.020", "H -0.471 4.321 2.589", "H -0.470 2.669 4.367", "H -2.559 3.314 3.314", "H 2.346 1.773 1.093", "H 1.645 -0.381 0.171", "H 1.780 -0.057 2.559", "H -1.304 -0.438 3.176", "H 3.572 -2.698 -3.982", "H 3.529 -1.517 -5.314", "H 4.075 -0.998 -3.679", "H 0.665 0.985 -2.023", "H -3.025 -1.907 0.290", "H -1.488 -2.062 0.006", "H -0.014 -1.370 -1.652", "H -0.439 -2.861 -1.788", "H -0.862 -0.392 5.268", "H 0.379 -0.694 4.409"]}, "run_times": ["search by a learned potential (OrbMol-v2) plus a model of solvation (35 atoms): 1,003 s on 32 vCPUs (Intel Xeon).", "convergence of saddles, with the descents to their ends, by B3LYP-D4 in C-PCM water, in PySCF, 4 runs (35 atoms): 1,479 to 3,261 s each on 16 vCPUs (AMD EPYC, Intel Xeon).", "relaxation of the lowest candidates by B3LYP-D4 in C-PCM water, in PySCF, 4 runs (35 atoms): 180 to 1,244 s each on 16 vCPUs (AMD EPYC).", "vibrations by B3LYP-D4 in C-PCM water, in PySCF, 5 runs (35 atoms): 1,187 to 2,049 s each on 32 vCPUs (AMD EPYC, Intel Xeon).", "def2-TZVPD single points in PySCF, in four functionals in SMD water, and in ωB97M-V also in C-PCM and a vacuum, 6 runs (35 atoms): 1,016 to 2,137 s each on 8 vCPUs (AMD EPYC, Intel Xeon).", "search by a learned potential (OrbMol-v2) plus a model of solvation, 4 runs (15 to 20 atoms): 30 to 1,059 s each on 16 vCPUs (AMD EPYC).", "relaxation of the lowest candidates by B3LYP-D4 in C-PCM water, in PySCF, 5 runs (8 to 20 atoms): 30 to 468 s each on 4 vCPUs (AMD EPYC).", "vibrations by B3LYP-D4 in C-PCM water, in PySCF, 4 runs (15 to 20 atoms): 193 to 301 s each on 16 vCPUs (AMD EPYC).", "def2-TZVPD single points in PySCF, in four functionals in SMD water, and in ωB97M-V also in C-PCM and a vacuum, 6 runs (8 to 20 atoms): 44 to 441 s each on 4 vCPUs (AMD EPYC).", "search by a learned potential (OrbMol-v2) plus a model of solvation, 2 runs (8 to 9 atoms): 22 to 279 s each on 4 vCPUs (AMD EPYC).", "vibrations by B3LYP-D4 in C-PCM water, in PySCF, 2 runs (8 to 9 atoms): 50 to 58 s each on 4 vCPUs (AMD EPYC).", "relaxation of the lowest candidates by B3LYP-D4 in C-PCM water, in PySCF (16 atoms): 183 s on 8 vCPUs (AMD EPYC)."]}